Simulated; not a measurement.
{"formula": "Na3TlO2", "space_group": "Pnma", "property": "refractive index and optical absorption", "method": {"name": "r²SCAN by independent particles, moved to HSE06's gap, without excitons, local fields, phonons or spin–orbit coupling", "program": "dft", "known_error": "In our tests on 54 crystals with direct gaps over 1.2 eV, it missed the refractive index measured below the gap by 3% on average, while Abbe numbers were about a quarter too high, and absorption near the edge was often only half the measured."}, "notes": ["If p, d or f levels of Tl form a band edge, spin–orbit coupling mixes them, which can brighten a weak or forbidden transition, though not one that parity forbids.", "The onsets share the error of HSE06's gap. In our tests on 150 semiconductors to which it gave 1 to 4 eV, HSE06 missed the measured gap by 0.3 eV on average, and was up to about 1 eV too narrow in ionic ones.", "Coordinates of k are in the reciprocal axes of the conventional cell.", "The remaining notes are on the crystal's structure and ground state.", "The gap in r²SCAN is typically 20 to 30% too narrow, by our tests."], "caution": "Some of these results are doubtful; see the notes after them.", "structure": {"cell": {"a": 11.419, "b": 6.68, "c": 5.347}, "sites": [["Na", "4c", 0.0769, 0.25, 0.2528], ["Na", "8d", 0.1662, -0.0019, 0.7522], ["Tl", "4c", 0.4093, 0.25, 0.7401], ["O", "4a", 0, 0, 0], ["O", "4c", 0.2427, 0.25, 0.4916]], "relaxed_in": "r²SCAN", "starting_structure": "a measured one from the Crystallography Open Database"}, "values": {"refractive_index_at_long_wavelengths": 2.11, "electronic_permittivity": 4.46, "refractive_index_at_589_nm": 2.3, "refractive_index_at_589_nm_by_polarisation": {"along a": 2.3, "along b": 2.32, "along c": 2.28}, "birefringence_at_long_wavelengths": 0.027, "birefringence_at_589_nm": 0.044, "abbe_number": 6.8, "onset_of_direct_absorption_at_1_per_μm_eV": 3.12, "onset_above_band_gap_eV": 0.4, "onset_of_direct_absorption_at_10_per_μm_eV": 3.22, "direct_absorption_at_589_nm_per_μm": 0, "efficiency_of_an_ideal_solar_cell_0.5_μm_thick_by_direct_absorption_percent": 2.9}, "ground_state": {"method": "r²SCAN", "program": "dft", "energy_above_hull_meV_per_atom": 0, "magnetic_order": "none"}, "notes_on_the_results": {"notes": ["Every transition is moved up by 0.41 eV, which makes the least direct gap 3.08 eV, as in HSE06. The band gap in HSE06 is 2.72 eV, and without phonons nothing is absorbed between the two.", "The transition across r²SCAN's least direct gap, at a point near k = (0, 0.22, 0.02), is forbidden or nearly so: its Kane energy 2|p|²/m is under 0.01 eV. The first transition at that point whose mean Kane energy is 1 eV or more lies 0.13 eV higher.", "The polarisations' onsets lie close together: their spread, from where one reaches 1 per μm to where all do, is 0.06 eV.", "Up to 10 eV, the mean ε₂, smoothed by 0.1 eV, has peaks of 6.8 at 3.6 eV and 6.4 at 4.4 eV.", "Sunlight (AM1.5G) offers 3.8 mA/cm² above the band gap of 2.72 eV, of which a film 500 nm thick on a mirror, with no reflection at its front, absorbs 1.3 by direct transitions. With only the radiative loss of a perfect absorber with that gap, a film's efficiency would be 2.9%. With so indirect a gap a real film also absorbs with a phonon's help, as silicon does, and could be far more efficient.", "Spin–orbit coupling, which is left out, narrows the least direct gap by 0.06 eV, and may move the onsets by as much."]}, "run_times": {"this_property": ["HSE06 single point with band energies (24 atoms, 30 k-points, bands at 9 k-points): 30 s on 16 vCPUs (AMD EPYC).", "r²SCAN single point with independent-particle optics (24 atoms, 48 k-points, 24-point k-mesh for the optics, 186 bands, k·p interpolation between the k-points): 89 s on 4 vCPUs (AMD EPYC).", "r²SCAN single point with independent-particle optics (24 atoms, 48 k-points, 1 k-point for the optics, 41 empty bands): 25 s on 4 vCPUs (AMD EPYC).", "Together these used 16 vCPU-minutes."]}}